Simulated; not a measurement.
{"formula": "Sc3ZnGa2", "space_group": "P-3m1", "property": "plasma frequency and Fermi velocity", "method": {"name": "r²SCAN", "program": "The DFT code and BoltzTraP2 26.3.1", "known_error": "In our tests on 28 metals, its plasma frequencies missed the measured ones by 13% in the median and were mostly too high, most of all in the magnets Fe and FeSn, at 1.7 and 2.6 times the measured."}, "notes": ["BoltzTraP2 interpolated the bands from 1791 irreducible k-points. The sums over the Fermi surface are at 300 K, without spin–orbit coupling. The plasma frequency is Drude's, unscreened. All electrons are taken to have one mean free path λ, which isn't calculated. Correlations that make electrons heavier are left out."], "structure": {"cell": {"a": 4.714, "c": 11.551}, "sites": [["Sc", "2c", 0, 0, 0.2504], ["Sc", "2d", "1/3", "2/3", 0.0824], ["Sc", "2d", "1/3", "2/3", 0.5819], ["Zn", "2d", "1/3", "2/3", 0.3321], ["Ga", "1a", 0, 0, 0], ["Ga", "1b", 0, 0, 0.5], ["Ga", "2d", "1/3", "2/3", 0.8274]], "relaxed_in": "r²SCAN", "starting_structure": "a calculated one from the Alexandria database"}, "values": {"plasma_frequency_eV": 3.06, "rms_fermi_velocity_1e5_m_per_s": 3.55, "resistivity_times_mean_free_path_1e-16_ohm_m2": 21.5, "lowest_plasma_frequency_eV": 2.95, "highest_plasma_frequency_eV": 3.26, "resistivity_times_mean_free_path_along_best_axis_1e-16_ohm_m2": 20.1, "resistivity_times_mean_free_path_along_worst_axis_1e-16_ohm_m2": 22.2}, "ground_state": {"method": "r²SCAN", "program": "dft", "energy_above_hull_meV_per_atom": 22, "magnetic_order": "none"}, "notes_on_the_results": {"notes": ["The plasma frequency is 2.95 eV in the ab plane and 3.26 along c, with a root mean square of 3.06. On their own k-mesh, these sums have 0.53 states per eV and atom at the Fermi level.", "The resistivity times λ is 22.2 × 10⁻¹⁶ Ω m² in the ab plane and 20.1 along c, with a harmonic mean of 21.5."]}, "run_times": {"this_property": ["r²SCAN single point with band energies, 9 runs (12 atoms, 243 k-points): from 8 s (bands at 50 k-points) to 53 s (bands at 1,791 k-points) on 16 vCPUs (AMD EPYC), summing to 3.4 min.", "BoltzTraP2, band interpolation and Boltzmann transport, 5 runs (12 atoms, 6 bands): from 4 s (50 irreducible k-points) to 20 s (1,791 irreducible k-points) on 4 vCPUs (AMD EPYC), summing to 40 s.", "Together these used 57 vCPU-minutes."]}}